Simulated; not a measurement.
{"series": "A molecule breaks one of a surface atom's bonds (the etchant: CH₂F₂; the proton's relay: none; the atom's end groups: F; the atom's bonds to the solid: 3; the kind of bond: one to the solid)", "what_changes": "the surface and its site", "about": "These values are gathered from the members' own records, and the series may have further members that aren't given here. A pair of members is compared in the methods that have both. The methods disagree on it if two put it in opposite orders, each by more than any stated margin, and it's otherwise too close to tell if one is within that margin. Signs are counted likewise. A percentage is null where the mean size is within the margin. Agreement between methods doesn't show that they're right.", "quantities": [{"quantity": "the barrier from the lowest earlier minimum on the surface to the saddle, in eV", "methods_and_checks": [{"for": ["α-cristobalite SiO₂(101) with 4.9 single silanols per nm²; site 1; (*O)₃SiF; bond to *O (a back bond)"], "about": "Plane-wave PAW DFT on slabs in the DFT code, with no zero-point terms. A learned potential proposed the structures, r²SCAN+rVV10 converged them, and any other method is a single point on those. Where 17 saddles from the same search were set against experiments, mostly for small molecules on silicon and metals, r²SCAN+rVV10's energy from the gas was off by 0.38 eV on average (70% of their mean size), and too low in 16. Against seven measured activation energies of eliminations from silanes, halodisilanes and germanes in the gas, r²SCAN+rVV10 with zero-point terms was off by 0.18 eV on average (8%), and missed our mark on the changes between like reactions (0.28 eV off, or about 100% of their mean size). On those molecules ωB97M-V (7%) and CCSD(T) (5%) met our marks. The highest step of one atom's removal didn't predict the measured activation energies of eight whole etches of Si and SiO₂, and missed our mark. Three of those, all by halogens or their atoms, had a stage for which no path to a stable product was found, and the other five were off by 0.8 eV on average (about 80%). RPBE has no dispersion term, so can put a state that dispersion binds, as it does a large adsorbed molecule, far too high. The methods' agreement is therefore also counted without it. A value “on a cluster” is a hybrid's on the slab, corrected to the named method on a cluster that is cut from it, and so isn't independent of that hybrid's."}, {"for": ["β-Si₃N₄(0001) with 6.0 NH₂ and 6.0 NH per nm²; site 1; (*N)₂(*NH)SiF; bond to *NH (a back bond)"], "about": "Plane-wave PAW DFT on slabs in the DFT code, with no zero-point terms. A learned potential proposed the structures, r²SCAN+rVV10 converged them, and any other method is a single point on those. Where 17 saddles from the same search were set against experiments, mostly for small molecules on silicon and metals, r²SCAN+rVV10's energy from the gas was off by 0.38 eV on average (70% of their mean size), and too low in 16. Against seven measured activation energies of eliminations from silanes, halodisilanes and germanes in the gas, r²SCAN+rVV10 with zero-point terms was off by 0.18 eV on average (8%), and missed our mark on the changes between like reactions (0.28 eV off, or about 100% of their mean size). On those molecules ωB97M-V (7%) and CCSD(T) (5%) met our marks. The highest step of one atom's removal didn't predict the measured activation energies of eight whole etches of Si and SiO₂, and missed our mark. Three of those, all by halogens or their atoms, had a stage for which no path to a stable product was found, and the other five were off by 0.8 eV on average (about 80%). RPBE has no dispersion term, so can put a state that dispersion binds, as it does a large adsorbed molecule, far too high. The methods' agreement is therefore also counted without it."}], "members": [{"member": "α-cristobalite SiO₂(101) with 4.9 single silanols per nm²; site 1; (*O)₃SiF; bond to *O (a back bond)", "r²SCAN+rVV10": 2.62, "CCSD(T) on a cluster": 2.91, "HSE06-D3(BJ)": 2.94, "rev-vdW-DF2": 2.58, "RPBE": 2.97, "ωB97M-V": 2.77}, {"member": "β-Si₃N₄(0001) with 6.0 NH₂ and 6.0 NH per nm²; site 1; (*N)₂(*NH)SiF; bond to *NH (a back bond)", "note": "Its own record lists a doubt.", "r²SCAN+rVV10": 3.84, "HSE06-D3(BJ)": 4.24, "rev-vdW-DF2": 3.83, "RPBE": 4.67, "ωB97M-V": 4.1}], "agreement": {"margin": 0.03, "all methods but CCSD(T) on a cluster and RPBE": {"on_each_member's_sign": {"agree": 2, "disagree": 0}, "on_each_pair's_order": {"agree": 1, "disagree": 0}}, "all methods": {"on_each_member's_sign": {"agree": 2, "disagree": 0}, "on_each_pair's_order": {"agree": 1, "disagree": 0}}, "HSE06-D3(BJ) against r²SCAN+rVV10": {"on_each_member's_sign": {"agree": 2, "disagree": 0}, "on_each_pair's_order": {"agree": 1, "disagree": 0}, "mean_difference": 0.36, "mean_absolute_difference_as_percent_of_the_mean_size": 11.1, "mean_absolute_difference_in_changes_between_members_as_percent_of_their_mean_size": 6.6}, "rev-vdW-DF2 against r²SCAN+rVV10": {"on_each_member's_sign": {"agree": 2, "disagree": 0}, "on_each_pair's_order": {"agree": 1, "disagree": 0}, "mean_difference": -0.025, "mean_absolute_difference_as_percent_of_the_mean_size": 0.8, "mean_absolute_difference_in_changes_between_members_as_percent_of_their_mean_size": 2.5}, "ωB97M-V against r²SCAN+rVV10": {"on_each_member's_sign": {"agree": 2, "disagree": 0}, "on_each_pair's_order": {"agree": 1, "disagree": 0}, "mean_difference": 0.205, "mean_absolute_difference_as_percent_of_the_mean_size": 6.3, "mean_absolute_difference_in_changes_between_members_as_percent_of_their_mean_size": 9.0}, "RPBE against r²SCAN+rVV10": {"on_each_member's_sign": {"agree": 2, "disagree": 0}, "on_each_pair's_order": {"agree": 1, "disagree": 0}, "mean_difference": 0.59, "mean_absolute_difference_as_percent_of_the_mean_size": 18.3, "mean_absolute_difference_in_changes_between_members_as_percent_of_their_mean_size": 39.3}}}, {"quantity": "the largest rise on the whole way from the reactants to the products, any desorption included, in eV", "methods_and_checks": [{"for": ["α-cristobalite SiO₂(101) with 4.9 single silanols per nm²; site 1; (*O)₃SiF; bond to *O (a back bond)"], "about": "Plane-wave PAW DFT on slabs in the DFT code, with no zero-point terms. A learned potential proposed the structures, r²SCAN+rVV10 converged them, and any other method is a single point on those. Where 17 saddles from the same search were set against experiments, mostly for small molecules on silicon and metals, r²SCAN+rVV10's energy from the gas was off by 0.38 eV on average (70% of their mean size), and too low in 16. Against seven measured activation energies of eliminations from silanes, halodisilanes and germanes in the gas, r²SCAN+rVV10 with zero-point terms was off by 0.18 eV on average (8%), and missed our mark on the changes between like reactions (0.28 eV off, or about 100% of their mean size). On those molecules ωB97M-V (7%) and CCSD(T) (5%) met our marks. The highest step of one atom's removal didn't predict the measured activation energies of eight whole etches of Si and SiO₂, and missed our mark. Three of those, all by halogens or their atoms, had a stage for which no path to a stable product was found, and the other five were off by 0.8 eV on average (about 80%). RPBE has no dispersion term, so can put a state that dispersion binds, as it does a large adsorbed molecule, far too high. The methods' agreement is therefore also counted without it. A value “on a cluster” is a hybrid's on the slab, corrected to the named method on a cluster that is cut from it, and so isn't independent of that hybrid's."}, {"for": ["β-Si₃N₄(0001) with 6.0 NH₂ and 6.0 NH per nm²; site 1; (*N)₂(*NH)SiF; bond to *NH (a back bond)"], "about": "Plane-wave PAW DFT on slabs in the DFT code, with no zero-point terms. A learned potential proposed the structures, r²SCAN+rVV10 converged them, and any other method is a single point on those. Where 17 saddles from the same search were set against experiments, mostly for small molecules on silicon and metals, r²SCAN+rVV10's energy from the gas was off by 0.38 eV on average (70% of their mean size), and too low in 16. Against seven measured activation energies of eliminations from silanes, halodisilanes and germanes in the gas, r²SCAN+rVV10 with zero-point terms was off by 0.18 eV on average (8%), and missed our mark on the changes between like reactions (0.28 eV off, or about 100% of their mean size). On those molecules ωB97M-V (7%) and CCSD(T) (5%) met our marks. The highest step of one atom's removal didn't predict the measured activation energies of eight whole etches of Si and SiO₂, and missed our mark. Three of those, all by halogens or their atoms, had a stage for which no path to a stable product was found, and the other five were off by 0.8 eV on average (about 80%). RPBE has no dispersion term, so can put a state that dispersion binds, as it does a large adsorbed molecule, far too high. The methods' agreement is therefore also counted without it."}], "members": [{"member": "α-cristobalite SiO₂(101) with 4.9 single silanols per nm²; site 1; (*O)₃SiF; bond to *O (a back bond)", "r²SCAN+rVV10": 2.62, "CCSD(T) on a cluster": 2.91, "HSE06-D3(BJ)": 2.94, "rev-vdW-DF2": 2.58, "RPBE": 2.97, "ωB97M-V": 2.77}, {"member": "β-Si₃N₄(0001) with 6.0 NH₂ and 6.0 NH per nm²; site 1; (*N)₂(*NH)SiF; bond to *NH (a back bond)", "note": "Its own record lists a doubt.", "r²SCAN+rVV10": 3.84, "HSE06-D3(BJ)": 4.24, "rev-vdW-DF2": 3.83, "RPBE": 4.7, "ωB97M-V": 4.1}], "agreement": {"margin": 0.03, "all methods but CCSD(T) on a cluster and RPBE": {"on_each_member's_sign": {"agree": 2, "disagree": 0}, "on_each_pair's_order": {"agree": 1, "disagree": 0}}, "all methods": {"on_each_member's_sign": {"agree": 2, "disagree": 0}, "on_each_pair's_order": {"agree": 1, "disagree": 0}}, "HSE06-D3(BJ) against r²SCAN+rVV10": {"on_each_member's_sign": {"agree": 2, "disagree": 0}, "on_each_pair's_order": {"agree": 1, "disagree": 0}, "mean_difference": 0.36, "mean_absolute_difference_as_percent_of_the_mean_size": 11.1, "mean_absolute_difference_in_changes_between_members_as_percent_of_their_mean_size": 6.6}, "rev-vdW-DF2 against r²SCAN+rVV10": {"on_each_member's_sign": {"agree": 2, "disagree": 0}, "on_each_pair's_order": {"agree": 1, "disagree": 0}, "mean_difference": -0.025, "mean_absolute_difference_as_percent_of_the_mean_size": 0.8, "mean_absolute_difference_in_changes_between_members_as_percent_of_their_mean_size": 2.5}, "ωB97M-V against r²SCAN+rVV10": {"on_each_member's_sign": {"agree": 2, "disagree": 0}, "on_each_pair's_order": {"agree": 1, "disagree": 0}, "mean_difference": 0.205, "mean_absolute_difference_as_percent_of_the_mean_size": 6.3, "mean_absolute_difference_in_changes_between_members_as_percent_of_their_mean_size": 9.0}, "RPBE against r²SCAN+rVV10": {"on_each_member's_sign": {"agree": 2, "disagree": 0}, "on_each_pair's_order": {"agree": 1, "disagree": 0}, "mean_difference": 0.605, "mean_absolute_difference_as_percent_of_the_mean_size": 18.7, "mean_absolute_difference_in_changes_between_members_as_percent_of_their_mean_size": 41.8}}}, {"quantity": "the saddle's energy from the gas, in eV", "methods_and_checks": [{"for": ["α-cristobalite SiO₂(101) with 4.9 single silanols per nm²; site 1; (*O)₃SiF; bond to *O (a back bond)"], "about": "Plane-wave PAW DFT on slabs in the DFT code, with no zero-point terms. A learned potential proposed the structures, r²SCAN+rVV10 converged them, and any other method is a single point on those. Where 17 saddles from the same search were set against experiments, mostly for small molecules on silicon and metals, r²SCAN+rVV10's energy from the gas was off by 0.38 eV on average (70% of their mean size), and too low in 16. Against seven measured activation energies of eliminations from silanes, halodisilanes and germanes in the gas, r²SCAN+rVV10 with zero-point terms was off by 0.18 eV on average (8%), and missed our mark on the changes between like reactions (0.28 eV off, or about 100% of their mean size). On those molecules ωB97M-V (7%) and CCSD(T) (5%) met our marks. The highest step of one atom's removal didn't predict the measured activation energies of eight whole etches of Si and SiO₂, and missed our mark. Three of those, all by halogens or their atoms, had a stage for which no path to a stable product was found, and the other five were off by 0.8 eV on average (about 80%). RPBE has no dispersion term, so can put a state that dispersion binds, as it does a large adsorbed molecule, far too high. The methods' agreement is therefore also counted without it. A value “on a cluster” is a hybrid's on the slab, corrected to the named method on a cluster that is cut from it, and so isn't independent of that hybrid's."}, {"for": ["β-Si₃N₄(0001) with 6.0 NH₂ and 6.0 NH per nm²; site 1; (*N)₂(*NH)SiF; bond to *NH (a back bond)"], "about": "Plane-wave PAW DFT on slabs in the DFT code, with no zero-point terms. A learned potential proposed the structures, r²SCAN+rVV10 converged them, and any other method is a single point on those. Where 17 saddles from the same search were set against experiments, mostly for small molecules on silicon and metals, r²SCAN+rVV10's energy from the gas was off by 0.38 eV on average (70% of their mean size), and too low in 16. Against seven measured activation energies of eliminations from silanes, halodisilanes and germanes in the gas, r²SCAN+rVV10 with zero-point terms was off by 0.18 eV on average (8%), and missed our mark on the changes between like reactions (0.28 eV off, or about 100% of their mean size). On those molecules ωB97M-V (7%) and CCSD(T) (5%) met our marks. The highest step of one atom's removal didn't predict the measured activation energies of eight whole etches of Si and SiO₂, and missed our mark. Three of those, all by halogens or their atoms, had a stage for which no path to a stable product was found, and the other five were off by 0.8 eV on average (about 80%). RPBE has no dispersion term, so can put a state that dispersion binds, as it does a large adsorbed molecule, far too high. The methods' agreement is therefore also counted without it."}], "members": [{"member": "α-cristobalite SiO₂(101) with 4.9 single silanols per nm²; site 1; (*O)₃SiF; bond to *O (a back bond)", "r²SCAN+rVV10": 2.23, "CCSD(T) on a cluster": 2.53, "HSE06-D3(BJ)": 2.59, "rev-vdW-DF2": 2.24, "RPBE": 2.95, "ωB97M-V": 2.39}, {"member": "β-Si₃N₄(0001) with 6.0 NH₂ and 6.0 NH per nm²; site 1; (*N)₂(*NH)SiF; bond to *NH (a back bond)", "note": "Its own record lists a doubt.", "r²SCAN+rVV10": 3.54, "HSE06-D3(BJ)": 3.99, "rev-vdW-DF2": 3.58, "RPBE": 4.7, "ωB97M-V": 3.81}], "agreement": {"margin": 0.03, "all methods but CCSD(T) on a cluster and RPBE": {"on_each_member's_sign": {"agree": 2, "disagree": 0}, "on_each_pair's_order": {"agree": 1, "disagree": 0}}, "all methods": {"on_each_member's_sign": {"agree": 2, "disagree": 0}, "on_each_pair's_order": {"agree": 1, "disagree": 0}}, "HSE06-D3(BJ) against r²SCAN+rVV10": {"on_each_member's_sign": {"agree": 2, "disagree": 0}, "on_each_pair's_order": {"agree": 1, "disagree": 0}, "mean_difference": 0.405, "mean_absolute_difference_as_percent_of_the_mean_size": 14.0, "mean_absolute_difference_in_changes_between_members_as_percent_of_their_mean_size": 6.9}, "rev-vdW-DF2 against r²SCAN+rVV10": {"on_each_member's_sign": {"agree": 2, "disagree": 0}, "on_each_pair's_order": {"agree": 1, "disagree": 0}, "mean_difference": 0.025, "mean_absolute_difference_as_percent_of_the_mean_size": 0.9, "mean_absolute_difference_in_changes_between_members_as_percent_of_their_mean_size": 2.3}, "ωB97M-V against r²SCAN+rVV10": {"on_each_member's_sign": {"agree": 2, "disagree": 0}, "on_each_pair's_order": {"agree": 1, "disagree": 0}, "mean_difference": 0.215, "mean_absolute_difference_as_percent_of_the_mean_size": 7.5, "mean_absolute_difference_in_changes_between_members_as_percent_of_their_mean_size": 8.4}, "RPBE against r²SCAN+rVV10": {"on_each_member's_sign": {"agree": 2, "disagree": 0}, "on_each_pair's_order": {"agree": 1, "disagree": 0}, "mean_difference": 0.94, "mean_absolute_difference_as_percent_of_the_mean_size": 32.6, "mean_absolute_difference_in_changes_between_members_as_percent_of_their_mean_size": 33.6}}}, {"quantity": "the adsorption energy, in eV", "methods_and_checks": [{"for": ["α-cristobalite SiO₂(101) with 4.9 single silanols per nm²; site 1; (*O)₃SiF; bond to *O (a back bond)"], "about": "Plane-wave PAW DFT on slabs in the DFT code, with no zero-point terms. A learned potential proposed the structures, r²SCAN+rVV10 converged them, and any other method is a single point on those. Where 17 saddles from the same search were set against experiments, mostly for small molecules on silicon and metals, r²SCAN+rVV10's energy from the gas was off by 0.38 eV on average (70% of their mean size), and too low in 16. Against seven measured activation energies of eliminations from silanes, halodisilanes and germanes in the gas, r²SCAN+rVV10 with zero-point terms was off by 0.18 eV on average (8%), and missed our mark on the changes between like reactions (0.28 eV off, or about 100% of their mean size). On those molecules ωB97M-V (7%) and CCSD(T) (5%) met our marks. The highest step of one atom's removal didn't predict the measured activation energies of eight whole etches of Si and SiO₂, and missed our mark. Three of those, all by halogens or their atoms, had a stage for which no path to a stable product was found, and the other five were off by 0.8 eV on average (about 80%). RPBE has no dispersion term, so can put a state that dispersion binds, as it does a large adsorbed molecule, far too high. The methods' agreement is therefore also counted without it. A value “on a cluster” is a hybrid's on the slab, corrected to the named method on a cluster that is cut from it, and so isn't independent of that hybrid's."}, {"for": ["β-Si₃N₄(0001) with 6.0 NH₂ and 6.0 NH per nm²; site 1; (*N)₂(*NH)SiF; bond to *NH (a back bond)"], "about": "Plane-wave PAW DFT on slabs in the DFT code, with no zero-point terms. A learned potential proposed the structures, r²SCAN+rVV10 converged them, and any other method is a single point on those. Where 17 saddles from the same search were set against experiments, mostly for small molecules on silicon and metals, r²SCAN+rVV10's energy from the gas was off by 0.38 eV on average (70% of their mean size), and too low in 16. Against seven measured activation energies of eliminations from silanes, halodisilanes and germanes in the gas, r²SCAN+rVV10 with zero-point terms was off by 0.18 eV on average (8%), and missed our mark on the changes between like reactions (0.28 eV off, or about 100% of their mean size). On those molecules ωB97M-V (7%) and CCSD(T) (5%) met our marks. The highest step of one atom's removal didn't predict the measured activation energies of eight whole etches of Si and SiO₂, and missed our mark. Three of those, all by halogens or their atoms, had a stage for which no path to a stable product was found, and the other five were off by 0.8 eV on average (about 80%). RPBE has no dispersion term, so can put a state that dispersion binds, as it does a large adsorbed molecule, far too high. The methods' agreement is therefore also counted without it."}], "members": [{"member": "α-cristobalite SiO₂(101) with 4.9 single silanols per nm²; site 1; (*O)₃SiF; bond to *O (a back bond)", "r²SCAN+rVV10": -0.39, "CCSD(T) on a cluster": -0.38, "HSE06-D3(BJ)": -0.36, "rev-vdW-DF2": -0.34, "RPBE": -0.02, "ωB97M-V": -0.38}, {"member": "β-Si₃N₄(0001) with 6.0 NH₂ and 6.0 NH per nm²; site 1; (*N)₂(*NH)SiF; bond to *NH (a back bond)", "note": "Its own record lists a doubt.", "r²SCAN+rVV10": -0.29, "HSE06-D3(BJ)": -0.25, "rev-vdW-DF2": -0.24, "RPBE": 0.03, "ωB97M-V": -0.29}], "agreement": {"margin": 0.03, "all methods but CCSD(T) on a cluster and RPBE": {"on_each_member's_sign": {"agree": 2, "disagree": 0}, "on_each_pair's_order": {"agree": 1, "disagree": 0}}, "all methods": {"on_each_member's_sign": {"agree": 0, "disagree": 0, "too_close_to_tell": 2}, "on_each_pair's_order": {"agree": 1, "disagree": 0}}, "HSE06-D3(BJ) against r²SCAN+rVV10": {"on_each_member's_sign": {"agree": 2, "disagree": 0}, "on_each_pair's_order": {"agree": 1, "disagree": 0}, "mean_difference": 0.035, "mean_absolute_difference_as_percent_of_the_mean_size": 10.3, "mean_absolute_difference_in_changes_between_members_as_percent_of_their_mean_size": 10.0}, "rev-vdW-DF2 against r²SCAN+rVV10": {"on_each_member's_sign": {"agree": 2, "disagree": 0}, "on_each_pair's_order": {"agree": 1, "disagree": 0}, "mean_difference": 0.05, "mean_absolute_difference_as_percent_of_the_mean_size": 14.7, "mean_absolute_difference_in_changes_between_members_as_percent_of_their_mean_size": 0.0}, "ωB97M-V against r²SCAN+rVV10": {"on_each_member's_sign": {"agree": 2, "disagree": 0}, "on_each_pair's_order": {"agree": 1, "disagree": 0}, "mean_difference": 0.005, "mean_absolute_difference_as_percent_of_the_mean_size": 1.5, "mean_absolute_difference_in_changes_between_members_as_percent_of_their_mean_size": 10.0}, "RPBE against r²SCAN+rVV10": {"on_each_member's_sign": {"agree": 0, "disagree": 0, "too_close_to_tell": 2}, "on_each_pair's_order": {"agree": 1, "disagree": 0}, "mean_difference": 0.345, "mean_absolute_difference_as_percent_of_the_mean_size": 101.5, "mean_absolute_difference_in_changes_between_members_as_percent_of_their_mean_size": 50.0}}}, {"quantity": "the reaction energy, in eV", "methods_and_checks": [{"for": ["α-cristobalite SiO₂(101) with 4.9 single silanols per nm²; site 1; (*O)₃SiF; bond to *O (a back bond)"], "about": "Plane-wave PAW DFT on slabs in the DFT code, with no zero-point terms. A learned potential proposed the structures, r²SCAN+rVV10 converged them, and any other method is a single point on those. Where 17 saddles from the same search were set against experiments, mostly for small molecules on silicon and metals, r²SCAN+rVV10's energy from the gas was off by 0.38 eV on average (70% of their mean size), and too low in 16. Against seven measured activation energies of eliminations from silanes, halodisilanes and germanes in the gas, r²SCAN+rVV10 with zero-point terms was off by 0.18 eV on average (8%), and missed our mark on the changes between like reactions (0.28 eV off, or about 100% of their mean size). On those molecules ωB97M-V (7%) and CCSD(T) (5%) met our marks. The highest step of one atom's removal didn't predict the measured activation energies of eight whole etches of Si and SiO₂, and missed our mark. Three of those, all by halogens or their atoms, had a stage for which no path to a stable product was found, and the other five were off by 0.8 eV on average (about 80%). RPBE has no dispersion term, so can put a state that dispersion binds, as it does a large adsorbed molecule, far too high. The methods' agreement is therefore also counted without it. A value “on a cluster” is a hybrid's on the slab, corrected to the named method on a cluster that is cut from it, and so isn't independent of that hybrid's."}, {"for": ["β-Si₃N₄(0001) with 6.0 NH₂ and 6.0 NH per nm²; site 1; (*N)₂(*NH)SiF; bond to *NH (a back bond)"], "about": "Plane-wave PAW DFT on slabs in the DFT code, with no zero-point terms. A learned potential proposed the structures, r²SCAN+rVV10 converged them, and any other method is a single point on those. Where 17 saddles from the same search were set against experiments, mostly for small molecules on silicon and metals, r²SCAN+rVV10's energy from the gas was off by 0.38 eV on average (70% of their mean size), and too low in 16. Against seven measured activation energies of eliminations from silanes, halodisilanes and germanes in the gas, r²SCAN+rVV10 with zero-point terms was off by 0.18 eV on average (8%), and missed our mark on the changes between like reactions (0.28 eV off, or about 100% of their mean size). On those molecules ωB97M-V (7%) and CCSD(T) (5%) met our marks. The highest step of one atom's removal didn't predict the measured activation energies of eight whole etches of Si and SiO₂, and missed our mark. Three of those, all by halogens or their atoms, had a stage for which no path to a stable product was found, and the other five were off by 0.8 eV on average (about 80%). RPBE has no dispersion term, so can put a state that dispersion binds, as it does a large adsorbed molecule, far too high. The methods' agreement is therefore also counted without it."}], "members": [{"member": "α-cristobalite SiO₂(101) with 4.9 single silanols per nm²; site 1; (*O)₃SiF; bond to *O (a back bond)", "r²SCAN+rVV10": 0.18, "CCSD(T) on a cluster": 0.21, "HSE06-D3(BJ)": 0.36, "rev-vdW-DF2": 0.38, "RPBE": 1.15, "ωB97M-V": 0.22}, {"member": "β-Si₃N₄(0001) with 6.0 NH₂ and 6.0 NH per nm²; site 1; (*N)₂(*NH)SiF; bond to *NH (a back bond)", "note": "Its own record lists a doubt. It's to the lowest product found. The lowest product also has Si85–N100 formed, which its energy includes.", "r²SCAN+rVV10": 1.83, "HSE06-D3(BJ)": 2.02, "rev-vdW-DF2": 1.92, "RPBE": 2.97, "ωB97M-V": 1.93}], "agreement": {"margin": 0.03, "all methods but CCSD(T) on a cluster and RPBE": {"on_each_member's_sign": {"agree": 2, "disagree": 0}, "on_each_pair's_order": {"agree": 1, "disagree": 0}}, "all methods": {"on_each_member's_sign": {"agree": 2, "disagree": 0}, "on_each_pair's_order": {"agree": 1, "disagree": 0}}, "HSE06-D3(BJ) against r²SCAN+rVV10": {"on_each_member's_sign": {"agree": 2, "disagree": 0}, "on_each_pair's_order": {"agree": 1, "disagree": 0}, "mean_difference": 0.185, "mean_absolute_difference_as_percent_of_the_mean_size": 18.4, "mean_absolute_difference_in_changes_between_members_as_percent_of_their_mean_size": 0.6}, "rev-vdW-DF2 against r²SCAN+rVV10": {"on_each_member's_sign": {"agree": 2, "disagree": 0}, "on_each_pair's_order": {"agree": 1, "disagree": 0}, "mean_difference": 0.145, "mean_absolute_difference_as_percent_of_the_mean_size": 14.4, "mean_absolute_difference_in_changes_between_members_as_percent_of_their_mean_size": 6.7}, "ωB97M-V against r²SCAN+rVV10": {"on_each_member's_sign": {"agree": 2, "disagree": 0}, "on_each_pair's_order": {"agree": 1, "disagree": 0}, "mean_difference": 0.07, "mean_absolute_difference_as_percent_of_the_mean_size": 7.0, "mean_absolute_difference_in_changes_between_members_as_percent_of_their_mean_size": 3.6}, "RPBE against r²SCAN+rVV10": {"on_each_member's_sign": {"agree": 2, "disagree": 0}, "on_each_pair's_order": {"agree": 1, "disagree": 0}, "mean_difference": 1.06, "mean_absolute_difference_as_percent_of_the_mean_size": 105.0, "mean_absolute_difference_in_changes_between_members_as_percent_of_their_mean_size": 10.3}}}]}